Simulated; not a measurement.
{"title": "Diffusion of Li through ZrC, by Zr vacancies", "series": ["Guests in ZrC, on the Zr site", "Li in conducting carbides, on a metal's site"], "method": "Plane-wave PAW DFT in our DFT code, in a neutral periodic cell of the ideal crystal, of fixed size, at 0 K, with no zero-point energy or spin–orbit coupling. The learned potentials PET-MAD-S 1.6 and PET-OMat-S 1.0 proposed starting structures, and give none of the values. r²SCAN relaxed them with quicker settings: a 2×2×2 k-mesh, a smearing of 0.2 eV, coarser grids, larger cores for a host's late metals, and plane waves that fade out around 390 eV. r²SCAN's energies are single points at those structures, on a 5×5×5 mesh (interpolated from a coarser one) with that cutoff at 390 eV and a search for lower electronic and magnetic states, and are extrapolated from a smearing of 0.1 eV to none. PBEsol, RPBE and optB86b-vdW gave single points on the coarse mesh, with spin only where r²SCAN has moments and with those structures stretched to each one's own lattice, and take r²SCAN's correction for the mesh.", "search": "As the barrier was high, each potential led a search of its own. In the one that is kept, the potential found 159 forms and tried 486 paths between them. Over both, r²SCAN made 114 relaxations, screened the saddles that could matter by single points, and made 89 climbing-image elastic bands, from bent starts. No saddle's vibrations were calculated. The search allows one vacancy, within 6.0 Å of the guest, and at most one host atom on a wrong site, so it leaves out clusters of vacancies. This is diffusion through the perfect lattice, while in a real film grain boundaries are often much faster.", "definitions": "The migration barrier is the highest saddle of the lowest path found on which the guest can travel without end, over the defect's lowest form. The pair has to travel as a whole, so the vacancy must also get round the guest, or leave it and come back. A binding energy is positive where the two attract. The activation energies are the highest saddle over the lone guest on its site, with and without the cost of making the vacancy, and hold at low temperature while few guests are paired. But where a vacancy costs less than the binding energy, most guests on these sites are paired in equilibrium, so the one with equilibrium vacancies counts from the pair, and equals the migration barrier. Clusters aren't allowed for. A guest that prefers another sort of site has to pay that difference too. A removed host atom goes to a reservoir at either of two limits. Each is where the host meets that pure element (hexagonal close-packed Zr; diamond) or, if that comes first, where the other element's vacancies cost nothing. Each method has its own limits, which are named as in r²SCAN. These are outer bounds, which ignore antisites, the host's other compounds and any that the guest would form. A relaxation volume is by how much the defect would swell a free crystal, and directions are on the conventional cell's three axes.", "known_errors": "Against measurements, the main method's activation energies with equilibrium vacancies, taken at a pure element's chemical potential or midway between the two and not at these records' narrower limits, were 51% off on average (2.25 eV, and at worst 101% too high, for Mo in MoSi₂) for 10 cases in TiC, ZrC, NbC, NiAl, MoSi₂, TiSi₂, CoSi₂ and TiN, and 9 were too high. That misses our mark for the values. The other functionals erred alike. The cell's size and the search's limits explain a part. The rest, which wasn't tested, is probably that real samples are off stoichiometry, and diffuse by clusters of defects or along boundaries. So diffusion in a real film may be many decades faster. The barrier wasn't checked apart from the other terms. In tests, a final mesh 1.6 times as dense moved 9 barriers by 0.01 eV on average (0.4% of their size, and 0.03 eV at most), and 21 vacancies' formation energies by 0.03 eV on average (1.4% of their size, and 0.13 eV at most). Cells of twice the size moved 14 barriers by 0.09 eV on average (3.0% of their size, and 0.39 eV at most), and 12 vacancies' formation energies by 0.07 eV on average (2.3% of their size, and 0.29 eV at most). VASP in our DFT code's place moved 7 barriers by 0.01 eV on average (0.3% of their size, and 0.02 eV at most), and 4 vacancies' formation energies by 0.01 eV on average (0.3% of their size, and 0.02 eV at most). The search can miss a lower path or form. Of 53 routes that a test searched again, twice as hard and with other potentials, 4 ended with a saddle or a resting form over 0.1 eV lower, and 2 with one that much higher, by up to 23% of the barrier. Binding energies are less sure in proportion. The denser mesh moved 7 of them by 0.03 eV on average (9% of their size, and 0.06 eV at most), and the larger cells moved 10 by 0.04 eV (10%, and 0.14 eV at most).", "host": {"name": "ZrC", "structure": "rock salt", "space_group": "Fm-3m (225)", "r²SCAN lattice constants, Å": [4.712, 4.712, 4.712], "r²SCAN bulk modulus, GPa": 230, "supercell": "128 sites, at least 13.33 Å from their images", "formation energy, eV per atom": {"r²SCAN": -1.06, "RPBE": -0.92, "optB86b-vdW": -0.99}, "r²SCAN mean Bader charges, e": {"Zr": 2.0, "C": -2.0}, "r²SCAN chemical potentials, in eV from the pure elements'": {"Zr-rich (where C vacancies cost nothing)": {"Zr": -0.98, "C": -1.14}, "C-rich": {"Zr": -2.13, "C": 0.0}}}, "values": {"migration barrier, eV": {"r²SCAN": 4.78, "RPBE": 4.67, "optB86b-vdW": 4.9}, "vacancy's formation energy, eV": {"against pure Zr": {"r²SCAN": 8.07, "RPBE": 7.06, "optB86b-vdW": 8.17}, "Zr-rich (where C vacancies cost nothing)": {"r²SCAN": 7.08, "RPBE": 6.09, "optB86b-vdW": 7.38}, "C-rich": {"r²SCAN": 5.94, "RPBE": 5.21, "optB86b-vdW": 6.19}}, "activation energy with equilibrium vacancies, eV": {"Zr-rich (where C vacancies cost nothing)": {"r²SCAN": 9.17, "RPBE": 8.27, "optB86b-vdW": 9.58}, "C-rich": {"r²SCAN": 8.02, "RPBE": 7.4, "optB86b-vdW": 8.4}}, "the lone vacancy": "It rebuilds itself, which gains 1.78 eV in r²SCAN with the quicker settings. Empty or shared sites: Zr, C, C. An atom of C lies off the sites, 1.35 Å from an atom of C. An atom of C lies off the sites, 1.35 Å from an atom of C.", "binding energy of the lowest pair, eV": {"RPBE": 2.49}, "the path's highest hop that moves the guest": {"in which": "the guest moves 3.84 Å and an atom of C moves 2.42 Å", "its top over the lowest pair, eV": {"r²SCAN": 4.14, "RPBE": 3.99, "optB86b-vdW": 4.34}}, "directions": "That barrier is for travel in all three dimensions."}, "rates": {"about": "Each is log₁₀ of a rate in s⁻¹, as ν exp(−E/kT) with that functional's energy. ν is 3.5 THz, the frequency in a sine-shaped well of the limiting hop's r²SCAN height, length and mass. That leaves out the entropy and the number of equivalent hops, which can add two or more decades, and an error of 0.1 eV is 0.75 decades at 400 °C.", "one pair's passages over the highest saddle": {"100 °C": {"r²SCAN": -52.0, "RPBE": -50.5, "optB86b-vdW": -53.6}, "400 °C": {"r²SCAN": -23.2, "RPBE": -22.4, "optB86b-vdW": -24.1}, "800 °C": {"r²SCAN": -9.9, "RPBE": -9.4, "optB86b-vdW": -10.5}}}, "the lowest form, in r²SCAN": {"form": "The guest is on a site of Zr, 0.29 Å from its centre. Empty or shared sites: C (2.6 Å from the guest), C (2.6 Å from the guest), Zr (3.6 Å from the guest). An atom of C (4.3 Å from the guest) lies off the sites, 1.46 Å from an atom of C. An atom of C (4.3 Å from the guest) lies off the sites, 1.46 Å from an atom of C.", "guest's nearest atoms' distances, Å": {"C": [2.24, 2.24, 2.41, 2.41]}, "guest's Bader charge, e": 0.87, "guest's Bader volume, Å³": 3.6, "guest's moment, μB": 0.0, "relaxation volume, Å³": -3.4, "atoms around the guest (x y z from it, Å)": "C 0.00 -2.23 -0.21; C 0.00 0.21 2.23; C -2.39 0.26 -0.25; C 2.39 0.25 -0.26; Zr 0.00 -2.13 2.13; Zr -2.31 0.21 2.13; Zr 2.32 -2.13 -0.21; Zr -2.32 -2.14 -0.21; Zr 2.32 0.21 2.14; Zr 0.00 -2.27 -2.53; Zr 0.00 2.54 2.27"}, "the highest saddle, in r²SCAN": {"on a hop in which": "an atom of Zr moves 3.32 Å, an atom of C moves 2.62 Å and an atom of C moves 1.18 Å", "guest's nearest atoms' distances, Å": {"C": [1.96, 2.0, 2.04, 2.06]}, "guest's Bader charge, e": 0.83, "guest's Bader volume, Å³": 2.8, "guest's moment, μB": 0.02, "relaxation volume, Å³": 13.5}, "path": {"about": "Energies here are r²SCAN's with the quicker settings, over form A, which is the lowest with the final ones. These hops can be repeated without end, and each round advances the guest by 1.67 Å along [1 0 -1] on average.", "forms": {"A": {"energy, eV": 0.0, "form": "The guest is on a site of Zr, 0.29 Å from its centre. Empty or shared sites: C (2.6 Å from the guest), C (2.6 Å from the guest), Zr (3.6 Å from the guest). An atom of C (4.3 Å from the guest) lies off the sites, 1.46 Å from an atom of C. An atom of C (4.3 Å from the guest) lies off the sites, 1.46 Å from an atom of C."}, "B": {"energy, eV": 1.85, "form": "The guest is on a site of Zr, 0.26 Å from its centre. Empty or shared sites: C (2.5 Å from the guest), C (2.5 Å from the guest), Zr (3.6 Å from the guest). An atom of C (3.3 Å from the guest) lies off the sites, 1.3 Å from an atom of C. An atom of C (4.6 Å from the guest) lies off the sites, 1.52 Å from an atom of C."}, "C": {"energy, eV": 1.53, "form": "The guest is on a site of Zr, 0.34 Å from its centre. Empty or shared sites: C (2.6 Å from the guest), C (2.6 Å from the guest), Zr (3.7 Å from the guest). An atom of C (2.8 Å from the guest) lies off the sites, 1.37 Å from an atom of C. An atom of C (4.3 Å from the guest) lies off the sites, 1.34 Å from an atom of C."}, "D": {"energy, eV": 0.99, "form": "The guest is on a site of Zr, 0.56 Å from its centre. Empty or shared sites: C (2.7 Å from the guest), C (2.7 Å from the guest), Zr (3.7 Å from the guest). An atom of C (1.9 Å from the guest) lies off the sites, 1.29 Å from an atom of C. An atom of C (4.3 Å from the guest) lies off the sites, 1.34 Å from an atom of C."}, "E": {"energy, eV": 0.62, "form": "The guest is on a site of Zr, 0.56 Å from its centre. Empty or shared sites: C (2.3 Å from the guest), C (2.8 Å from the guest), Zr (3.6 Å from the guest). An atom of C (2.0 Å from the guest) lies off the sites, 1.44 Å from an atom of C. An atom of C (4.1 Å from the guest) lies off the sites, 1.34 Å from an atom of C."}, "F": {"energy, eV": 1.95, "form": "The guest is on a site of Zr, 0.55 Å from its centre. Empty or shared sites: C (2.3 Å from the guest), C (2.8 Å from the guest), Zr (3.5 Å from the guest). An atom of C (2.0 Å from the guest) lies off the sites, 1.43 Å from an atom of C. An atom of C (3.2 Å from the guest) lies off the sites, 1.29 Å from an atom of C."}, "G": {"energy, eV": 3.58, "form": "The guest is on a site of Zr, 0.65 Å from its centre. Empty or shared sites: C (2.2 Å from the guest), C (2.8 Å from the guest), Zr (3.5 Å from the guest). An atom of C (1.9 Å from the guest) lies off the sites, 1.35 Å from an atom of C. An atom of C (3.3 Å from the guest) lies off the sites, 1.41 Å from an atom of C."}, "H": {"energy, eV": 0.22, "form": "The guest is on a site of Zr, 0.31 Å from its centre. Empty or shared sites: C (2.6 Å from the guest), C (2.6 Å from the guest), Zr (3.6 Å from the guest), C (4.3 Å from the guest). An atom of C (3.7 Å from the guest) lies off the sites, 1.44 Å from an atom of C. An atom of C (4.2 Å from the guest) lies off the sites, 1.41 Å from an atom of C. An atom of C (4.2 Å from the guest) lies off the sites, 1.41 Å from an atom of C."}, "I": {"energy, eV": 0.66, "form": "The guest is on a site of Zr, 0.21 Å from its centre. Empty or shared sites: C (2.5 Å from the guest), Zr (3.5 Å from the guest), C (5.4 Å from the guest). An atom of C (3.3 Å from the guest) lies off the sites, 1.44 Å from an atom of C. An atom of C (4.0 Å from the guest) lies off the sites, 1.5 Å from an atom of C."}, "J": {"energy, eV": 0.92, "form": "The guest is on a site of Zr, 0.23 Å from its centre. Empty or shared sites: C (2.6 Å from the guest), Zr (3.6 Å from the guest), C (5.5 Å from the guest). An atom of C (3.1 Å from the guest) lies off the sites, 1.31 Å from an atom of C. An atom of C (4.0 Å from the guest) lies off the sites, 1.48 Å from an atom of C."}, "K": {"energy, eV": 1.15, "form": "The guest is on a site of Zr, 0.25 Å from its centre. Empty or shared sites: C (2.6 Å from the guest), Zr (3.6 Å from the guest), C (5.5 Å from the guest). An atom of C (2.9 Å from the guest) lies off the sites, 1.3 Å from an atom of C. An atom of C (3.4 Å from the guest) lies off the sites, 1.36 Å from an atom of C."}, "L": {"energy, eV": 0.69, "form": "The guest is on a site of Zr, 0.19 Å from its centre. Empty or shared sites: C (2.5 Å from the guest), Zr (3.5 Å from the guest). An atom of C (3.7 Å from the guest) lies off the sites, 1.33 Å from an atom of C."}, "M": {"energy, eV": 0.66, "form": "The guest is on a site of Zr, 0.21 Å from its centre. Empty or shared sites: C (2.6 Å from the guest), Zr (3.5 Å from the guest). An atom of C (3.0 Å from the guest) lies off the sites, 1.32 Å from an atom of C."}, "N": {"energy, eV": 1.47, "form": "The guest is on a site of Zr, 0.62 Å from its centre. Empty or shared sites: C (2.7 Å from the guest), Zr (3.8 Å from the guest). An atom of C (2.0 Å from the guest) lies off the sites, 1.31 Å from an atom of C."}, "O": {"energy, eV": 1.9, "form": "The guest is on a site of Zr, 0.32 Å from its centre. Empty or shared sites: C (2.6 Å from the guest), Zr (3.7 Å from the guest). An atom of C (2.1 Å from the guest) lies off the sites, 1.28 Å from an atom of C."}}, "hops": [{"from": "A", "to": "B", "in which": "an atom of C moves 1.46 Å", "top, eV": 1.87}, {"from": "B", "to": "C", "in which": "an atom of C moves 1.1 Å", "top, eV": 2.91}, {"from": "C", "to": "D", "in which": "an atom of C moves 1.41 Å", "top, eV": 2.21}, {"from": "D", "to": "E", "in which": "an atom of C moves 1.32 Å", "top, eV": 1.36}, {"from": "E", "to": "F", "in which": "an atom of C moves 1.22 Å", "top, eV": 2.04}, {"from": "F", "to": "G", "in which": "an atom of Zr moves 3.32 Å, an atom of C moves 2.62 Å and an atom of C moves 1.18 Å", "top, eV": 4.73}, {"from": "G", "to": "H", "in which": "the guest moves 3.84 Å and an atom of C moves 2.42 Å", "top, eV": 4.09}, {"from": "H", "to": "G", "in which": "the guest moves 3.84 Å and an atom of C moves 2.42 Å", "top, eV": 4.09}, {"from": "G", "to": "F", "in which": "an atom of Zr moves 3.32 Å, an atom of C moves 2.62 Å and an atom of C moves 1.18 Å", "top, eV": 4.73}, {"from": "F", "to": "E", "in which": "an atom of C moves 1.22 Å", "top, eV": 2.04}, {"from": "E", "to": "D", "in which": "an atom of C moves 1.32 Å", "top, eV": 1.36}, {"from": "D", "to": "C", "in which": "an atom of C moves 1.41 Å", "top, eV": 2.21}, {"from": "C", "to": "B", "in which": "an atom of C moves 1.1 Å", "top, eV": 2.91}, {"from": "B", "to": "A", "in which": "an atom of C moves 1.46 Å", "top, eV": 1.87}, {"from": "A", "to": "I", "in which": "an atom of C moves 2.77 Å", "top, eV": 1.65}, {"from": "I", "to": "J", "in which": "an atom of C moves 0.66 Å", "top, eV": 0.98}, {"from": "J", "to": "K", "in which": "an atom of C moves 0.88 Å", "top, eV": 1.36}, {"from": "K", "to": "L", "in which": "an atom of C moves 2.64 Å", "top, eV": 2.31}, {"from": "L", "to": "M", "in which": "an atom of C moves 1.3 Å", "top, eV": 1.53}, {"from": "M", "to": "N", "in which": "the guest moves 4.03 Å", "top, eV": 2.86}, {"from": "N", "to": "O", "in which": "an atom of C moves 1.41 Å", "top, eV": 2.59}, {"from": "O", "to": "M", "in which": "an atom of C moves 1.25 Å", "top, eV": 2.24}, {"from": "M", "to": "L", "in which": "an atom of C moves 1.3 Å", "top, eV": 1.53}, {"from": "L", "to": "K", "in which": "an atom of C moves 2.64 Å", "top, eV": 2.31}, {"from": "K", "to": "J", "in which": "an atom of C moves 0.88 Å", "top, eV": 1.36}, {"from": "J", "to": "I", "in which": "an atom of C moves 0.66 Å", "top, eV": 0.98}, {"from": "I", "to": "A", "in which": "an atom of C moves 2.77 Å", "top, eV": 1.65}]}, "run_times": ["r²SCAN relaxation of the perfect supercell, in our DFT code (128 atoms): 56 s on 16 vCPUs (AMD EPYC).", "r²SCAN single points at the full cutoff, on the fine mesh with a search for lower electronic states, and on the coarse mesh, in our DFT code (128 atoms): 667 s on 16 vCPUs (AMD EPYC).", "single points in PBEsol, RPBE, optB86b-vdW, in our DFT code (128 atoms): 83 s on 8 vCPUs (AMD EPYC).", "relaxations of a reference crystal or molecule in each functional, in our DFT code, 8 runs (2 to 8 atoms): 4 to 13 s each on 8 vCPUs (AMD EPYC).", "a search for forms and paths with the learned potential PET-OMat-S 1.0, which only proposes structures (127 atoms): 4,789 s on 8 vCPUs (AMD EPYC).", "a stretch of the search for the lowest path, which is many r²SCAN relaxations and elastic bands, in our DFT code, 2 runs (127 atoms): 831 to 1,609 s each on one H100.", "a search for forms and paths with the learned potential PET-MAD-S 1.6, which only proposes structures (127 atoms): 11,731 s on 8 vCPUs (Intel Xeon).", "r²SCAN single points at the full cutoff, on the fine mesh with a search for lower electronic states, and on the coarse mesh, in our DFT code, 7 runs (127 to 128 atoms): 28 to 68 s each on one H100.", "single points in PBEsol, RPBE, optB86b-vdW, in our DFT code, 3 runs (127 to 128 atoms): 12 to 83 s each on one H100.", "a search for single sites' forms with the learned potential PET-OMat-S 1.0, which only proposes structures, 2 runs (127 to 128 atoms): 114 to 346 s each on 4 vCPUs (AMD EPYC).", "r²SCAN relaxations of one site, in our DFT code, 2 runs (127 to 128 atoms): 84 to 669 s each on 8 vCPUs (AMD EPYC, AMD EPYC 9755)."]}